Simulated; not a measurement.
{"formula": "RhSbSe", "space_group": "Pca2_1", "property": "effective masses", "method": {"name": "r²SCAN without spin–orbit coupling or phonons, as the bare bands' conductivity masses, averaged over each edge's carriers at 300 K", "program": "The DFT code and BoltzTraP2 26.3.1", "known_error": "We have no test on the edges of a gap that may lie between d levels, whose masses depend strongly on the functional."}, "notes": ["A carrier's mass is the harmonic mean over directions.", "The distance to the next band is the least at one k-point, among the states within 0.1 eV of the edge.", "Spin–orbit coupling on its heavy atoms can change the masses markedly.", "Coordinates of k are in the reciprocal axes of the conventional cell."], "caution": "The crystal's structure or ground state is in some doubt; see the notes after the results.", "values": {"electron_mass_mₑ": 0.94, "electron_masses_by_direction_mₑ": {"along a": 0.79, "along c": 0.93, "along b": 1.2}, "electron_density_of_states_mass_mₑ": 1.8, "effective_density_of_conduction_states_at_300_K_per_cm3": 6e+19, "conduction_bottom_at": "Γ", "distance_to_the_next_conduction_band_eV": 0.05, "hole_mass_mₑ": 0.44, "hole_masses_by_direction_mₑ": {"along b": 0.34, "along a": 0.45, "along c": 0.59}, "hole_density_of_states_mass_mₑ": 1.4, "effective_density_of_valence_states_at_300_K_per_cm3": 4.1e+19, "valence_top_at": "near k = (0.34, 0.34, 0)", "distance_to_the_next_valence_band_eV": 0.19}, "structure": {"cell": {"a": 6.228, "b": 6.228, "c": 6.218}, "sites": [["Rh", "4a", 0.0011, 0.2449, 0], ["Sb", "4a", 0.1207, 0.6283, 0.1209], ["Se", "4a", 0.1228, 0.1275, 0.3783]], "relaxed_in": "r²SCAN", "starting_structure": "a calculated one from the Alexandria database"}, "ground_state": {"method": "r²SCAN", "program": "dft", "energy_above_hull_meV_per_atom": 0, "magnetic_order": "none"}, "notes_on_the_results": {"notes": ["The remaining notes are on the crystal's structure and ground state.", "Without spin–orbit coupling, a narrow gap in r²SCAN of a compound of Sb, Te, Hg or Tl can be too wide as well as too narrow."]}, "run_times": {"this_property": ["r²SCAN single point with band energies, 2 runs (12 atoms, 96 k-points): 19 s (bands at 2 k-points) and 36 s (bands at 54 k-points) on 4 vCPUs (AMD EPYC).", "r²SCAN single point with band energies, 5 runs (12 atoms, 96 k-points): from 25 s (bands at 284 k-points) to 33 s (bands at 320 k-points) on 16 vCPUs (AMD EPYC), summing to 2.5 min.", "BoltzTraP2, band interpolation and Boltzmann transport (12 atoms, 8 bands, 798 irreducible k-points): 27 s on 4 vCPUs (Intel Xeon).", "Together these used 45 vCPU-minutes."]}}